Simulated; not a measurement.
{"formula": "K2Au2P2Se6", "space_group": "C2/m", "property": "Seebeck coefficient against doping and temperature", "of": {"carriers": "holes"}, "method": {"name": "Boltzmann equation at a constant relaxation time, on r²SCAN's bands with spin–orbit coupling and without rVV10", "program": "The DFT code and BoltzTraP2 26.3.1", "known_error": "In our only tests with gaps over 1 eV in r²SCAN, on three oxides and TiCoSb, whose gaps reach 2.2 eV, it fell short of all 14 measured coefficients, typically by a third."}, "notes": ["BoltzTraP2 interpolated the bands from 354 k-points that symmetry leaves distinct, and misses further points near the edges by about 1 meV.", "Each mass is that of one parabolic band with as many holes and the same conductivity or Seebeck coefficient.", "The values without an axis are for grains of all orientations side by side. In so low a symmetry the axes are the conductivity's principal ones, which are found anew at each doping and temperature.", "While one sign of carrier conducts, the coefficient depends on how the relaxation time changes with energy, and not on its length. The second set of values has scattering in proportion to the density of states, which in doped crystals missed measurements by more, nearly always falling short, and sometimes had the wrong sign.", "The highest power factor is sought among the dopings of 10¹⁷ to 10²¹ per cm³ that give the coefficient the carriers' own sign, and leave the Fermi level within 0.5 eV of the gap.", "Doping only moves the Fermi level in the static crystal's bands, which is crude at 10²¹ per cm³. Phonon drag and polarons are left out, and whether the crystal can be so doped or so heated isn't calculated.", "The remaining notes are on the crystal's structure and ground state.", "The gap in r²SCAN+rVV10 is typically 20 to 30% too narrow, by our tests."], "caution": "Some of these results are doubtful; see the notes after them.", "structure": {"cell": {"a": 12.111, "b": 7.197, "c": 8.119, "beta": 115.47}, "sites": [["K", "4i", 0.2, 0, 0.7439], ["Au", "4g", 0, 0.2392, 0], ["P", "4i", 0.4767, 0, 0.3498], ["Se", "4i", 0.2822, 0, 0.1941], ["Se", "8j", 0.0759, 0.2463, 0.3283]], "relaxed_in": "r²SCAN+rVV10", "starting_structure": "a calculated one from the Materials Project"}, "values": {"net_doping_per_cm3": [1e+18, 1e+19, 1e+20, 1e+21], "seebeck_coefficient_microvolt_per_K": {"300 K": [583, 386, 197, 44], "600 K": [660, 462, 266, 84], "900 K": [682, 503, 306, 118]}, "seebeck_coefficient_with_scattering_by_density_of_states_microvolt_per_K": {"300 K": [524, 328, 149, 37], "600 K": [619, 421, 229, 61], "900 K": [588, 465, 270, 83]}, "seebeck_coefficient_by_axis_microvolt_per_K": {"best conducting": {"300 K": [586, 388, 200, 47], "600 K": [665, 467, 270, 86], "900 K": [684, 505, 307, 116]}, "second": {"300 K": [569, 371, 180, 42], "600 K": [641, 443, 247, 85], "900 K": [686, 506, 312, 137]}, "third": {"300 K": [593, 396, 204, 28], "600 K": [663, 465, 267, 77], "900 K": [670, 492, 293, 108]}}, "conductivity_over_relaxation_time_1e18_per_ohm_m_s": {"300 K": [0.028, 0.28, 2.8, 21], "600 K": [0.025, 0.25, 2.4, 20], "900 K": [0.022, 0.21, 2.1, 17]}, "conductivity_over_relaxation_time_by_axis_1e18_per_ohm_m_s": {"best conducting": {"300 K": [0.053, 0.53, 5.2, 44], "600 K": [0.048, 0.48, 4.7, 40], "900 K": [0.043, 0.42, 4.1, 35]}, "second": {"300 K": [0.018, 0.18, 1.7, 11], "600 K": [0.014, 0.14, 1.3, 10], "900 K": [0.011, 0.11, 1.1, 9.4]}, "third": {"300 K": [0.014, 0.14, 1.4, 9.2], "600 K": [0.013, 0.13, 1.2, 8.8], "900 K": [0.011, 0.11, 1.0, 7.9]}}, "undoped_seebeck_coefficient_microvolt_per_K": {"600 K": -531, "900 K": -387}, "undoped_seebeck_coefficient_with_scattering_by_density_of_states_microvolt_per_K": {"600 K": -954, "900 K": -642}, "undoped_seebeck_coefficient_by_axis_microvolt_per_K": {"best conducting": {"600 K": -522, "900 K": -391}, "second": {"600 K": -631, "900 K": -474}, "third": {"600 K": -424, "900 K": -235}}, "undoped_conductivity_over_relaxation_time_1e18_per_ohm_m_s": {"600 K": 5.2e-05, "900 K": 0.0052}, "undoped_conductivity_over_relaxation_time_by_axis_1e18_per_ohm_m_s": {"best conducting": {"600 K": 9.9e-05, "900 K": 0.01}, "second": {"600 K": 3.5e-05, "900 K": 0.0033}, "third": {"600 K": 2.4e-05, "900 K": 0.0021}}, "undoped_carriers_of_each_sign_per_cm3": {"600 K": 560000000000000.0, "900 K": 6.2e+16}, "fermi_level_below_the_valence_band_top_eV": {"300 K": [-0.11, -0.05, 0.02, 0.16], "600 K": [-0.28, -0.16, -0.03, 0.15], "900 K": [-0.47, -0.29, -0.1, 0.13]}, "conductivity_mass_in_electron_masses": {"300 K": [0.99, 1.0, 1.0, 1.3], "600 K": [1.1, 1.1, 1.2, 1.4], "900 K": [1.3, 1.3, 1.3, 1.6]}, "seebeck_mass_in_electron_masses": {"300 K": [2.0, 2.0, 2.0, 1.5], "600 K": [1.8, 1.8, 1.8, 1.5], "900 K": [1.7, 1.7, 1.6, 1.5]}, "highest_power_factor_over_relaxation_time_1e10_W_per_m_K2_s": {"300 K": 11, "600 K": 21, "900 K": 28}, "doping_at_that_power_factor_per_cm3": {"300 K": 2e+20, "600 K": 3e+20, "900 K": 5e+20}, "seebeck_coefficient_at_that_power_factor_microvolt_per_K": {"300 K": 154, "600 K": 174, "900 K": 178}, "gap_of_these_bands_eV": 1.24}, "ground_state": {"method": "r²SCAN+rVV10", "program": "dft", "energy_above_hull_meV_per_atom": 0, "magnetic_order": "none"}, "notes_on_the_results": {"notes": ["The undoped crystal's own electrons and holes change the coefficient by 10 μV/K or more up to 10¹⁸ per cm³ at 900 K, and the second set's often at heavier doping and lower temperature too. Those values hang on the gap, and on giving electrons and holes the same relaxation time. r²SCAN usually makes a gap too narrow. HSE06 gives these bands a gap of 1.74 eV.", "The bands have a gap of 1.24 eV, against a gap of 1.27 eV without spin–orbit coupling.", "Within 0.3 eV of their top, the valence bands have maxima at a point near k = (0.4, 0, −0.19) (2 valleys) and at Γ (one valley, 0.27 eV lower). Here k is in the reciprocal axes of the conventional cell. Valleys with a barrier of under 15 meV between them count as one.", "The undoped values hang on the gap, and the coefficient above all on the assumption that electrons and holes have the same relaxation time. At 600 and 900 K they hold only for a perfect crystal, since a real one's defects can outnumber so few carriers. At 600 K the coefficient can be tens of μV/K off, since the sums count no state over 18 kT from the Fermi level. At 300 K the gap is too wide for the sums to give them."]}, "run_times": {"this_property": ["r²SCAN single point, 2 runs (12 atoms): 13 s (30 k-points) and 25 s (135 k-points) on 4 vCPUs (AMD EPYC).", "r²SCAN single point with band energies (12 atoms, 30 k-points, bands at 70 k-points): 10 s on 16 vCPUs (AMD EPYC).", "r²SCAN single point with band energies, 2 runs (12 atoms, 30 k-points): 14 s (bands at 34 k-points) and 17 s (bands at 30 k-points) on 4 vCPUs (AMD EPYC).", "r²SCAN+SOC single point with band energies, 3 runs (12 atoms, 30 k-points): from 29 s (bands at 40 k-points) to 1.8 min (bands at 203 k-points) on 16 vCPUs (Intel Xeon), summing to 3.9 min.", "BoltzTraP2, band interpolation and Boltzmann transport (12 atoms, 9 bands, 354 irreducible k-points): 5 s on 4 vCPUs (AMD EPYC).", "BoltzTraP2, band interpolation and search for valleys (12 atoms, 9 bands, 354 irreducible k-points): 4 s on 4 vCPUs (AMD EPYC).", "Together these used 70 vCPU-minutes."]}}